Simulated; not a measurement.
{"formula": "La4Ni3O8", "space_group": "I4/mmm", "property": "altermagnetism and spin splitting", "method": {"name": "r²SCAN+U (U = 2.4 eV on Ni)", "program": "dft", "known_error": "Its classing of a given order agreed with a second analysis for all 137 antiferromagnets in our tests, so it is as sure as the calculated order and structure."}, "notes": ["The remaining notes are on the crystal's structure and ground state.", "In our tests on oxides, the gap in r²SCAN with a U missed measured ones by 0.5 eV on average, and was about as often too wide as too narrow.", "r²SCAN+U can choose the wrong magnetic order, or give one to a crystal that really has none."], "caution": "The crystal's structure or ground state is in some doubt; see the notes after the results.", "values": {"is_altermagnet": false, "largest_spin_moment_within_a_sphere_μB": 1.39}, "structure": {"cell": {"a": 4.026, "c": 25.65}, "sites": [["La", "4e", 0, 0, 0.2993], ["La", "4e", 0, 0, 0.4339], ["Ni", "2a", 0, 0, 0], ["Ni", "4e", 0, 0, 0.1196], ["O", "4c", 0, 0.5, 0], ["O", "4d", 0, 0.5, 0.25], ["O", "8g", 0, 0.5, 0.1252]], "relaxed_in": "r²SCAN+U (U = 2.4 eV on Ni)", "starting_structure": "a measured one from the Crystallography Open Database"}, "ground_state": {"method": "r²SCAN+U", "program": "dft", "energy_above_hull_meV_per_atom": 122, "magnetic_order": "antiferromagnetic"}, "notes_on_the_results": {"notes": ["In the calculated order, spins are parallel out to 3.07 Å, and opposed in all of the Ni1–Ni1 pairs at 4.03 Å and in all of the Ni2–Ni2 pairs at 4.03 Å. An element's sites are numbered as they come in the structure. The real crystal's pattern can be another.", "It isn't an altermagnet, since a translation takes one spin's atoms to the other's, which makes the two spins' bands the same at every k-point. None of the orders that were searched is one.", "The remaining notes are on the crystal's structure and ground state.", "The lowest calculated mixture of competing phases rests on the fitted energy of Ni, with which that metal's compounds are usually off by 0.1 eV for each of its atoms, and seldom by over 0.3. Alloys and other metal-rich compounds of Ni are left out in r²SCAN+U, and one of them might lower the mixture."]}}